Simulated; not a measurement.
{"formula": "ScAgSn2", "space_group": "P4/mmm", "property": "optical response and colour of a metal", "method": {"name": "r²SCAN", "program": "dft", "known_error": "In our tests on 21 metals, its reflectance near 633 nm missed the measured one by 4 percentage points in the median, but by 19 to 28 in copper, TiN and AuAl₂, and in an earlier test by 38 in VN."}, "notes": ["The spectrum is that of independent particles, without local fields or spin–orbit coupling. The free electrons' damping isn't calculated, but taken as 0.1 eV. The transitions between bands are smeared by 0.1 eV, and their lifetimes, which would smooth peaks and dips, are left out.", "A reflectance is a flat surface's at normal incidence, and the colour is that of its mirror reflection in daylight. They and ε are means over polarisations. The film is free-standing and has that mean ε, and the sunlight is AM1.5G. The sphere is far smaller than the wavelength, and a value for a range is a mean over photon energy.", "r²SCAN puts the filled d bands of Ag too high, so any transitions from them begin too low, in a true metal by some tenths of an eV.", "The lowest plasmon is taken as the first energy at which ε₁ rises through zero with an ε₂ under 2, or under 5 if that zero is sharp. The strongest peak of energy loss can lie far higher. Over 8 eV ε₁ often grazes zero, so the plasmon can be many eV wide, and another zero could have counted. Its energy hasn't been tested against measurement.", "The remaining notes are on the crystal's structure and ground state.", "r²SCAN puts grey tin, the reference for Sn, about 0.1 eV per atom too far below white tin, the metal (against the real difference in Mehl et al., arXiv:2010.07168). So a metal's formation energy can be about 0.1 eV too high for each Sn atom, as our fit to measured intermetallics also finds, with a wide scatter. That changes its energy above the hull only where elemental Sn is a competing phase."], "structure": {"cell": {"a": 4.54, "c": 4.189}, "sites": [["Sc", "1a", 0, 0, 0], ["Ag", "1c", 0.5, 0.5, 0], ["Sn", "2e", 0, 0.5, 0.5]], "relaxed_in": "r²SCAN", "starting_structure": "a calculated one, made by putting other elements into a structure from the Materials Project or the Crystallography Open Database and relaxing it with the learned potential PET-OMat"}, "values": {"unscreened_plasma_energy_of_free_electrons_eV": 5.63, "least_unscreened_plasma_energy_over_polarisations_eV": 5.4, "polarisation_of_plasmon_and_onset": "along c", "lowest_plasmon_eV": 13.35, "interband_onset_eV": null, "reflectance_percent": {"450 nm": 56, "550 nm": 64, "633 nm": 64, "650 nm": 63}, "permittivity_at_633_nm": {"ε1": -8.5, "ε2": 25}, "interband_ε2": {"0.5 eV": 86, "0.75 eV": 45, "1 eV": 39, "1.25 eV": 29, "1.5 eV": 24, "2 eV": 24, "3 eV": 14, "5 eV": 8.0}, "plasmonic_quality_−ε1/ε2_at_633_nm": 0.34, "colour_CIELAB": {"L*": 84, "a*": -2, "b*": 6, "C*": 6}, "sunlight_absorbed_by_an_opaque_piece_percent": 33, "daylight_through_a_10_nm_film_percent": 20, "width_of_hyperbolic_range_eV": 0.0, "absorption_of_a_small_sphere_in_water_um2_per_um3": {"400 to 700 nm": 15, "700 to 1350 nm": 4.7}, "mean_interband_ε2_from_800_to_2500_nm": 41}, "ground_state": {"method": "r²SCAN", "program": "dft", "energy_above_hull_meV_per_atom": 55, "magnetic_order": "none"}, "notes_on_the_results": {"notes": ["The free electrons' plasma energy is 5.63 eV (5.4 across c and 6.1 along c). The plasmon is given for light polarised along c, where the crystal conducts best. That polarisation's ε₁ first rises through zero at 1.58 eV, but with an ε₂ of 17 that is too damped to count as a plasmon. The lowest zero that is sharp, or has little loss, is the plasmon at 13.35 eV.", "For light polarised along c, the ε₂ of the transitions between bands is already over 1 at 0.3 eV, the lowest energy that is looked at, so no onset is given. A clear window, in which it stays under 1 just above the plasmon, is looked for only where the plasmon lies under 5 eV.", "At 633 nm, by axis, ε is −12 + 27i across c and −1.7 + 21i along c. Depending on the polarisation, it reflects 67% across c and 56% along c, a contrast of 12 points by the unrounded values.", "The absorption of a small sphere of it in water has no strong, clear peak between 0.5 and 5 eV, but rises to 68 μm² per μm³ by 5 eV. The sphere's plasmon needs ε₁ near −3.5 and a small ε₂.", "From 3.58 eV to 4.10 eV, ε₁ is negative for one polarisation and positive for another, and that is the widest of several such stretches. But to count as hyperbolic it has to be larger in size than ε₂ in both, and no such range is 0.05 eV wide. Within that stretch it comes nearest at 3.92 eV, where ε is −5.4 + 9.1i across c and 3.6 + 12i along c."]}, "run_times": {"this_property": ["r²SCAN single point with independent-particle optics (4 atoms, 686 k-points, 61 bands, k·p interpolation between the k-points): 38 s on 4 vCPUs (AMD EPYC)."]}}